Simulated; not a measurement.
{"formula": "Li(XeF2)3(AsF6)", "space_group": "P2_1", "property": "one free layer's structure and bands, and the energy to peel it off the crystal", "method": {"name": "r²SCAN+rVV10", "program": "dft", "known_error": "In our tests its exfoliation energies lay within the wide scatter of measurements for three crystals and 35% under the one measurement for a fourth, the gaps of 11 monolayers were on average a fifth narrower than tunnelling spectra give on a substrate (which itself narrows them), and the ionisation energies of three dichalcogenides were within 0.15 eV of the usual values on a substrate, so that with the narrow gaps their affinities came out 0.4 to 0.6 eV too large, while wide-gap BN's ionisation energy was 1.5 eV too small."}, "notes": ["Energies are for each Å² that the layer has in the crystal.", "A layer's two faces differ, and the crystal's layers all point one way, so the free layer's energy includes that of the field across it, which the crystal lacks.", "Here k is in the reciprocal vectors of the layer's cell.", "The layer is polar, so its ionisation energies and affinities are for its lower face and then its upper one, by the heights in its structure.", "The layer's values leave out spin–orbit coupling, which can narrow a gap by several tenths of an eV, and move its edges, where they have Xe states.", "The shortest contact between the crystal's layers is F–F.", "The layer was relaxed with about 14 Å of vacuum between its images, keeping its symmetry, and wasn't tested for distortions or unstable vibrations.", "The space group and the ground state are the bulk crystal's, as are the sizes of the errors in the later notes, though their warnings about the method hold for the layer too.", "The remaining notes are on the crystal's structure and ground state.", "The gap of a halide in r²SCAN+rVV10 is typically 25 to 35% too narrow, by our tests.", "With spin–orbit coupling a gap in r²SCAN+rVV10 is usually too narrow, so it needn't be nearer the real one than the gap without."], "caution": "Some of these results are doubtful; see the notes after them.", "values": {"exfoliation_energy_meV_per_Å2": null, "exfoliation_energy_without_relaxing_the_layer_meV_per_Å2": 65.4, "layer_band_gap_eV": null, "layer_spacing_in_the_crystal_Å": 6.49, "shortest_contact_between_layers_Å": 2.97}, "structure": {"free_layer": {"layer_group_in_its_standard_setting": "p1", "cell": {"a": 6.544, "b": 6.631, "gamma": 80.95}, "columns": ["element", "x", "y", "height_Å"], "atoms": [["Li", 0.6754, 0.6968, -0.801], ["As", 0.0226, 0.5395, -2.286], ["Xe", 0.5144, 0.2128, -0.672], ["Xe", 0.0874, 0.8475, 1.209], ["Xe", 0.5744, 0.2568, 3.152], ["F", 0.012, 0.6177, -3.899], ["F", 0.1094, 0.2891, -2.68], ["F", 0.761, 0.5008, -2.322], ["F", 0.27, 0.5935, -2.057], ["F", 0.9191, 0.7896, -1.725], ["F", 0.4772, 0.9305, -1.246], ["F", 0.0179, 0.4682, -0.573], ["F", 0.5487, 0.4901, 0.076], ["F", 0.7869, 0.8151, 0.863], ["F", 0.3752, 0.888, 1.643], ["F", 0.2975, 0.3724, 2.395], ["F", 0.8513, 0.1392, 3.899]], "relaxed_in": "r²SCAN+rVV10"}, "bulk_crystal": {"cell": {"a": 6.75, "b": 12.984, "c": 6.723, "beta": 94.02}, "sites": [["Li", "2a", 0.1826, 0.0042, 0.2771], ["As", "2a", 0.299, 0.7413, 0.1916], ["Xe", "2a", 0.189, 0.0116, 0.777], ["Xe", "2a", 0.2229, 0.2713, 0.3067], ["Xe", "2a", 0.315, 0.5114, 0.7247], ["F", "2a", 0.0419, 0.7426, 0.1896], ["F", "2a", 0.0717, 0.4733, 0.8653], ["F", "2a", 0.0767, 0.1377, 0.3633], ["F", "2a", 0.0932, 0.9437, 0.5174], ["F", "2a", 0.2825, 0.7427, 0.9323], ["F", "2a", 0.2777, 0.0755, 0.0407], ["F", "2a", 0.2984, 0.8781, 0.1855], ["F", "2a", 0.302, 0.6079, 0.1932], ["F", "2a", 0.3163, 0.7455, 0.4499], ["F", "2a", 0.3617, 0.4027, 0.2582], ["F", "2a", 0.4384, 0.047, 0.414], ["F", "2a", 0.4433, 0.2454, 0.8068]], "relaxed_in": "r²SCAN+rVV10", "starting_structure": "a measured one from the Crystallography Open Database"}}, "ground_state": {"method": "r²SCAN+rVV10", "program": "dft", "energy_above_hull_meV_per_atom": 12, "magnetic_order": "none"}, "notes_on_the_results": {"notes": ["As the free layer relaxes it breaks or forms bonds (F–Xe goes from 1.98 to 7.39 Å), so it's no longer the crystal's layer. The state of the free layer is in doubt, since its cell was still changing at our limit on its steps. So the relaxed layer's figures are unreliable, and none is given as a value. Its structure is given as its runs left it.", "The layer changes its shape when it's freed, with atoms moving by up to 3.7 Å.", "Where the edges lie is less sure than the gap, since other valleys may come close.", "The layer's gap in HSE06 isn't given, since that is set up only for a layer with a gap of its own whose two faces' vacuum levels differ by under 0.5 eV.", "In the DFT code's r²SCAN+rVV10, with no dipole correction, the layer's gap is 3.59 eV with spin–orbit coupling and 3.74 eV without. Without the dipole correction, the field of the layer's images can move both these results, so neither can be set against the 3.84 eV that it has with that correction.", "The gap with spin–orbit coupling isn't given as a value, since its run lacks a dipole correction."]}, "run_times": {"this_property": ["r²SCAN+rVV10 single point, 5 runs: from 14 s (17 atoms, 16 k-points, cell with vacuum) to 31 s (34 atoms, 48 k-points) on 16 vCPUs (AMD EPYC), summing to 1.7 min.", "r²SCAN+rVV10 single point (17 atoms, 9 k-points, cell with vacuum): 27 s on 4 vCPUs (AMD EPYC).", "r²SCAN+rVV10 relaxation in a fixed cell, 12 runs (17 atoms, 16 k-points, cell with vacuum): from 20 s (8 steps) to 1.9 min (28 steps) on 16 vCPUs (AMD EPYC), summing to 7.7 min.", "r²SCAN+rVV10 single point with band energies, 5 runs (17 atoms, cell with vacuum): from 22 s (12 k-points, bands at 28 k-points) to 37 s (16 k-points, bands at 62 k-points) on 16 vCPUs (AMD EPYC), summing to 2.4 min.", "r²SCAN+rVV10+SOC single point with band energies, 2 runs (17 atoms, 9 k-points, cell with vacuum): 34 s (with a search for the band edges over many further k-points) and 42 s (bands at 14 k-points) on 16 vCPUs (AMD EPYC).", "Together these used 3.5 vCPU-hours."]}}